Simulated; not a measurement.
{"formula": "SrCaMnSe3", "space_group": "Cmcm", "property": "magnetic ordering temperature, exchange couplings and magnons", "method": {"name": "r²SCAN linear response, with a classical Monte Carlo", "program": "The DFT code and UppASD 6.0.2", "known_error": "On insulators it came within a fifth of the measured ordering temperature for 10 of 16 in our first test, but within a quarter for only 3 of 11 in a second, where it gave 0.5 to 5 times the measured one."}, "notes": ["The spins are turned slightly, with all the electrons free to relax, and the energy is mapped on E = −Σ J e·e over pairs of unit vectors, so a positive J favours parallel spins.", "The magnons are from linear spin-wave theory without anisotropy.", "The response is on a k-mesh of 32 points, with 252 empty bands and a smearing of 0.05 eV.", "The Curie–Weiss temperature is much rougher than an ordering temperature, and can have the wrong sign where couplings compete.", "A coupling's neighbours are the number of such pairs that an atom of its first site has, on average.", "With the same couplings, quantum spins S would have mean-field and Curie–Weiss temperatures (S + 1)/S times as large as these classical ones.", "For Cr, Mn, Fe and Ni, r²SCAN's couplings are about 1.1 to 1.7 times too strong (judging by Alaei et al., arXiv:2504.15764). Classical spins order too low, which partly hides that in the temperature.", "The remaining notes are on the crystal's structure and ground state.", "Without a U, the gap in r²SCAN+rVV10 of a compound with moments on an open d shell can be several times too narrow.", "r²SCAN+rVV10 can choose the wrong magnetic order, or give one to a crystal that really has none."], "structure": {"cell": {"a": 4.171, "b": 13.65, "c": 11.002}, "sites": [["Sr", "4c", 0, 0.2458, 0.25], ["Ca", "4a", 0, 0, 0], ["Mn", "4c", 0, 0.5268, 0.25], ["Se", "4c", 0, 0.9198, 0.25], ["Se", "8f", 0, 0.3598, 0.5739]], "relaxed_in": "r²SCAN+rVV10", "starting_structure": "a calculated one from the Open Quantum Materials Database"}, "values": {"neel_temperature_K": null, "mean_field_temperature_K": 208, "curie_weiss_temperature_K": -275, "model_keeps_the_order": true, "magnon_bandwidth_meV": 26, "fastest_magnon_speed_km_per_s": 16, "slowest_magnon_speed_km_per_s": 0.55, "mean_spins_with_what_they_induce_μB": {"Mn": 4.91}, "chief_couplings": [{"pair": "Mn–Mn", "distance_Å": 4.17, "neighbours": 2, "spins": "opposed", "J_meV": -22.7}, {"pair": "Mn–Mn", "distance_Å": 5.55, "neighbours": 2, "spins": "parallel", "J_meV": -3.2}, {"pair": "Mn–Mn", "distance_Å": 6.94, "neighbours": 4, "spins": "opposed", "J_meV": -3.7}, {"pair": "Mn–Mn", "distance_Å": 7.14, "neighbours": 4, "spins": "half opposed", "J_meV": -0.8}]}, "ground_state": {"method": "r²SCAN+rVV10", "program": "dft", "energy_above_hull_meV_per_atom": 58, "magnetic_order": "antiferromagnetic"}, "notes_on_the_results": {"notes": ["In this calculation it is an insulator.", "All of one atom's couplings add up to: Mn +53.9 meV. In such a sum each counts as positive where it favours this order. The model fades them out between 7 and 14 Å, and each sum is of the faded ones, though the chief couplings are given whole. In the model, parallel spins lie 62 meV per spin above this order, with the structure held.", "In the model this order is stable against every small turn, so no spiral, canting or other order lies lower.", "In a classical Monte Carlo (UppASD) it orders at 38 K, against 208 K in mean field. In one direction the order has next to no stiffness, so the Monte Carlo's figure depends much on the shape of the sample that was simulated, and isn't given as a value."]}, "run_times": {"this_property": ["r²SCAN single point (24 atoms, 24 k-points, spin-polarised, light settings): 12 s on 16 vCPUs (AMD EPYC).", "r²SCAN single point with exchange couplings (24 atoms, 32 k-points, spin-polarised): 6.6 min on 16 vCPUs (AMD EPYC).", "UppASD, classical Heisenberg Monte Carlo temperature scan with the model's ground state and spin waves (4 spins and 144 couplings per cell, supercells of some thousands of spins): 37 s on 16 vCPUs (AMD EPYC).", "Together these used 2.0 vCPU-hours."]}}